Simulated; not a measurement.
{"formula": "BiSI", "space_group": "Pnma", "property": "relaxed structure and ground state", "method": {"name": "r²SCAN+rVV10", "program": "dft", "spin_orbit_shift_from": {"band gap": "r²SCAN+rVV10+SOC", "formation energy": "r²SCAN+rVV10+SOC"}, "in_general": "The crystal is relaxed with density functional theory in a plane-wave PAW code, using r²SCAN+rVV10, with spin. That is r²SCAN, a meta-GGA functional, with the nonlocal rVV10 term for dispersion forces. DFT starts from a learned potential's guess (PET-MAD or PET-OMat) where that lies near the starting structure, and from the starting structure too where the guess goes far. A few collinear magnetic orders are tried wherever a moment survives, and the relaxation keeps the starting symmetry unless such an order lowers it. All this is at 0 K, for perfectly ordered crystals, without zero-point energy, spin–orbit coupling or a Hubbard U."}, "values": {"volume_Å3_per_atom": 30.9, "density_g_per_cm3": 6.59, "formation_energy_eV_per_atom": -0.502, "cohesive_energy_eV_per_atom": 2.86, "band_gap_eV": 2.07, "least_direct_gap_eV": 2.09, "formation_energy_with_spin_orbit_eV_per_atom": -0.401, "band_gap_with_spin_orbit_eV": 1.33, "magnetic_order": "none"}, "structure": {"cell": {"a": 8.578, "b": 4.174, "c": 10.357}, "sites": [["Bi", "4c", 0.1298, 0.25, 0.1232], ["S", "4c", 0.3409, 0.25, 0.4521], ["I", "4c", 0.5094, 0.25, 0.8287]], "relaxed_in": "r²SCAN+rVV10", "starting_structure": "a measured one from the Crystallography Open Database", "before_relaxation": {"space_group": "Pnma", "cell": {"a": 8.46, "b": 4.14, "c": 10.15}, "sites": [["Bi", "4c", 0.13, 0.25, 0.127], ["S", "4c", 0.325, 0.25, 0.46], ["I", "4c", 0.48, 0.25, 0.82]]}}, "measured": ["Measured at an unlisted temperature: a = 8.460 Å, b = 4.140 Å and c = 10.150 Å (Dönges, Zeitschrift für anorganische und allgemeine Chemie 263, 112, 1950; COD 1535800). The relaxed volume is 4.3% larger. In the measured cell, the relaxed fractional coordinates put every atom within 0.27 Å of its measured place. One Bi atom's 2 nearest I in the measured crystal lie at a mean of 3.00 Å, and in the relaxed one the same atoms lie at a mean of 3.21 Å. Either the calculation or the measurement may be at fault, since published coordinates are often much less sure than the cell."], "notes_on_the_results": {"notes": ["Relaxed BiSI: space group Pnma, 12 atoms in the primitive cell, 30.90 Å³ per atom, 6.59 g/cm³", "Neighbours: Bi has 3 S (1 at 2.60 and 2 at 2.75 Å) and 4 I (2 at 3.21 and 2 at 3.77 Å) [1 more S at 3.86 Å]. S has 3 Bi (1 at 2.60 and 2 at 2.75 Å). I has 4 Bi (2 at 3.21 and 2 at 3.77 Å, the nearest two 81° apart). The shortest Bi–Bi distance is 3.98 Å.", "The strongest bonds, judged by their lengths, form chains, and the shortest contact between those is S–I at 3.64 Å.", "DFT ends in this structure both from the starting structure and from a learned potential's guess.", "Formation energy: −0.502 eV per atom, from rhombohedral Bi (space group R-3m), orthorhombic S₈ (space group Fddd) and solid I₂ (space group Cmce).", "Magnetism: no moments survive from a start with parallel spins.", "Band gap (r²SCAN+rVV10): 2.07 eV, indirect, from a point near k = (0, 0, 0.41) to a point near k = (0.25, 0, 0.42). At their nearest, the two edges' k-points lie 0.18 Å⁻¹ apart. The least direct gap is 2.09 eV, at a point near k = (0.21, 0, 0.4). Here k is in the reciprocal axes of the conventional cell.", "Band gap in r²SCAN+rVV10, with spin–orbit coupling: 1.33 eV, against 2.07 eV without it. With it the least direct gap is 1.35 eV.", "In r²SCAN+rVV10 the coupling raises the formation energy by 0.101 eV per atom, to −0.401."]}, "run_times": {"this_calculation": ["r²SCAN+rVV10 single point, 3 runs (12 atoms): from 5 s (16 k-points) to 21 s (36 k-points, spin-polarised) on 4 vCPUs (AMD EPYC), summing to 45 s.", "r²SCAN+rVV10 relaxation, 2 runs (12 atoms): 10 s (36 k-points, 9 steps) and 13 s (120 k-points, 5 steps) on 16 vCPUs (AMD EPYC).", "r²SCAN+rVV10 relaxation, 2 runs (12 atoms, 16 k-points): 17 s (4 steps) and 23 s (7 steps) on 4 vCPUs (AMD EPYC).", "r²SCAN+rVV10 single point with band energies, 3 runs (12 atoms, 36 k-points): from 7 s (bands at 27 k-points) to 10 s (bands at 67 k-points) on 16 vCPUs (AMD EPYC), summing to 25 s.", "r²SCAN+rVV10 single point with band energies (12 atoms, 36 k-points, bands at 20 k-points): 8 s on 4 vCPUs (AMD EPYC).", "r²SCAN+rVV10+SOC single point with band energies, 2 runs (12 atoms, 16 k-points): 15 s (bands at 17 k-points) and 16 s (with a search for the band edges over many further k-points) on 16 vCPUs (AMD EPYC).", "Together these used 27 vCPU-minutes."]}}